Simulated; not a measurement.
{"formula": "K2Pd2USe4", "space_group": "C2/m", "property": "band gap", "method": {"name": "HSE06, without phonons or spin–orbit coupling", "program": "dft", "known_error": "In our tests HSE06 left no gap in two magnets that are measured to have one of about 1 eV or more."}, "notes": ["The calculation keeps the crystal's symmetry, so it could miss a gap that needs orbitals or charges to order, or atoms to pair.", "The remaining notes are on the crystal's structure and ground state.", "A partly filled 5f shell has several states in r²SCAN, and a calculation can end in one that is up to 0.1 eV per atom above the lowest, with another gap and another ranking of the magnetic orders. In our tests, r²SCAN's volumes for metals with moments on uranium ran from 4% too small to 7% too large.", "DFT can miss strong correlation in the 5f bands of uranium, so the real states at the Fermi level may be quite different.", "r²SCAN+rVV10 can give a metal moments that are too large, or that the real one lacks, and can choose the wrong order."], "caution": "The crystal's structure or ground state is in some doubt; see the notes after the results.", "values": {"band_gap_eV": 0.0}, "structure": {"cell": {"a": 14.83, "b": 4.089, "c": 7.804, "beta": 109.84}, "sites": [["K", "4i", 0.1343, 0, 0.5731], ["Pd", "4i", 0.3137, 0, -0.0051], ["U", "2a", 0, 0, 0], ["Se", "4i", 0.1953, 0, 0.1953], ["Se", "4i", 0.4858, 0, 0.2409]], "relaxed_in": "r²SCAN+rVV10", "starting_structure": "a calculated one from the Alexandria database"}, "ground_state": {"method": "r²SCAN+rVV10", "program": "dft", "energy_above_hull_meV_per_atom": 38, "band_gap_eV": 0.0, "band_gap_with_spin_orbit_eV": 0.0, "magnetic_order": "antiferromagnetic"}, "notes_on_the_results": {"notes": ["The bands touch, cross or nearly do, so any gap is under 0.05 eV.", "The band edges aren't followed once the gap has closed, so how far the bands overlap or have crossed is unknown.", "The remaining notes are on the crystal's structure and ground state.", "The ground state's moments on uranium are the spins alone, without the orbital moments that spin–orbit coupling brings. The real moments on uranium, and their order, may be quite different, and in many such metals they vanish."]}, "run_times": {"this_property": ["HSE06 single point with band energies, with its SCF unconverged (18 atoms, 36 k-points, bands at 12 k-points, spin-polarised): 4.5 min on 32 vCPUs (Intel Xeon).", "HSE06 single point with band energies, 2 runs (18 atoms, 36 k-points, bands at 12 k-points, spin-polarised): 48 to 87 min each on 32 vCPUs (Intel Xeon).", "PBEsol+U single point, 3 runs (18 atoms, 8 k-points, spin-polarised): 30 s to 16 min each on 4 vCPUs (Intel Xeon), summing to 21 min.", "PBEsol+U search for the lowest filling of the orbitals (18 atoms, 8 k-points, spin-polarised, light settings): 14 min on 4 vCPUs (Intel Xeon).", "Together these used 77 vCPU-hours."]}}